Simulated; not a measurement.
{"formula": "Ge(SO4)2", "space_group": "C2/c", "property": "Raman spectrum", "method": {"name": "harmonic modes at Γ, from force constants by displacements in r²SCAN+rVV10, and Born charges and Raman tensors by perturbation theory in r²SCAN, with Placzek's formula for a powder's areas at 532 nm and 300 K, off resonance", "program": "The DFT code, with our own scripts for the modes, their symmetries and their areas", "known_error": "In our tests on 40 insulators, half of 110 measured Raman lines were met within 1.4%, and nine in ten within 7%; the line of largest area was the one that is measured strongest in 8 of 10 crystals (whose spectra we took from memory), and no efficiency was set against a measured one."}, "notes": ["Strongest means of largest area. Widths aren't calculated, and a narrow line may stand taller.", "Only a few kinds of bond are examined in naming a mode's motion, so it may also stretch others.", "The remaining notes are on the crystal's structure and ground state.", "The gap in r²SCAN+rVV10 is typically 20 to 30% too narrow, by our tests."], "structure": {"cell": {"a": 12.419, "b": 6.694, "c": 8.568, "beta": 127.56}, "sites": [["Ge", "4e", 0, 0.0124, 0.25], ["S", "8f", 0.0892, 0.2385, 0.5446], ["O", "8f", 0.0532, 0.2194, 0.1474], ["O", "8f", 0.0869, 0.1871, 0.7147], ["O", "8f", 0.1536, 0.0632, 0.511], ["O", "8f", 0.1535, 0.4249, 0.5804]], "relaxed_in": "r²SCAN+rVV10", "starting_structure": "a calculated one from the Alexandria database"}, "values": {"lines_allowed_by_symmetry": 33, "strongest_line_cm-1": 322, "strongest_line_percent_of_area": 26, "strongest_line_efficiency_1e-9_per_cm_per_sr": 100, "total_efficiency_1e-9_per_cm_per_sr": 380, "lines": [{"frequency_cm-1": 70, "symmetry": "Bg", "area_percent_of_strongest": 25, "kinetic_energy_and_motion": "O 71%, S 27%; shifts SO₄ groups"}, {"frequency_cm-1": 92, "symmetry": "Ag", "area_percent_of_strongest": 13, "kinetic_energy_and_motion": "O 55%, Ge 29%, S 16%"}, {"frequency_cm-1": 98, "symmetry": "Bg", "area_percent_of_strongest": 6, "kinetic_energy_and_motion": "Ge 54%, O 41%"}, {"frequency_cm-1": 115, "symmetry": "Ag", "area_percent_of_strongest": 23, "kinetic_energy_and_motion": "O 70%, S 21%"}, {"frequency_cm-1": 175, "symmetry": "Bg", "area_percent_of_strongest": 2, "kinetic_energy_and_motion": "O 89%; turns SO₄ groups"}, {"frequency_cm-1": 192, "symmetry": "Bg", "area_percent_of_strongest": 5, "kinetic_energy_and_motion": "O 47%, S 32%, Ge 21%; shifts SO₄ groups"}, {"frequency_cm-1": 193, "symmetry": "Bg", "area_percent_of_strongest": "<1", "kinetic_energy_and_motion": "O 68%, Ge 19%"}, {"frequency_cm-1": 206, "symmetry": "Ag", "area_percent_of_strongest": 4, "kinetic_energy_and_motion": "O 84%; turns SO₄ groups"}, {"frequency_cm-1": 233, "symmetry": "Ag", "area_percent_of_strongest": 13, "kinetic_energy_and_motion": "O 64%, S 25%; shifts SO₄ groups"}, {"frequency_cm-1": 236, "symmetry": "Bg", "area_percent_of_strongest": 2, "kinetic_energy_and_motion": "O 84%; turns SO₄ groups"}, {"frequency_cm-1": 275, "symmetry": "Ag", "area_percent_of_strongest": 2, "kinetic_energy_and_motion": "O 81%; turns SO₄ groups"}, {"frequency_cm-1": 300, "symmetry": "Ag", "area_percent_of_strongest": 4, "kinetic_energy_and_motion": "O 65%, Ge 30%"}, {"frequency_cm-1": 307, "symmetry": "Bg", "area_percent_of_strongest": 5, "kinetic_energy_and_motion": "O 63%, Ge 24%"}, {"frequency_cm-1": 322, "symmetry": "Ag", "area_percent_of_strongest": 100, "kinetic_energy_and_motion": "O 71%, S 28%; shifts SO₄ groups"}, {"frequency_cm-1": 368, "symmetry": "Bg", "area_percent_of_strongest": 7, "kinetic_energy_and_motion": "O 96%; bends SO₄ groups"}, {"frequency_cm-1": 377, "symmetry": "Ag", "area_percent_of_strongest": 11, "kinetic_energy_and_motion": "O 97%; bends SO₄ groups"}, {"frequency_cm-1": 417, "symmetry": "Bg", "area_percent_of_strongest": 3, "kinetic_energy_and_motion": "Ge 47%, O 42%"}, {"frequency_cm-1": 570, "symmetry": "Bg", "area_percent_of_strongest": 1, "kinetic_energy_and_motion": "O 91%; bends SO₄ groups"}, {"frequency_cm-1": 580, "symmetry": "Ag", "area_percent_of_strongest": 4, "kinetic_energy_and_motion": "O 89%; bends SO₄ groups"}, {"frequency_cm-1": 586, "symmetry": "Bg", "area_percent_of_strongest": 2, "kinetic_energy_and_motion": "O 75%, S 21%; bends SO₄ groups"}, {"frequency_cm-1": 589, "symmetry": "Ag", "area_percent_of_strongest": 5, "kinetic_energy_and_motion": "O 92%; bends SO₄ groups"}, {"frequency_cm-1": 597, "symmetry": "Ag", "area_percent_of_strongest": 2, "kinetic_energy_and_motion": "O 80%; bends SO₄ groups"}, {"frequency_cm-1": 615, "symmetry": "Bg", "area_percent_of_strongest": "<1", "kinetic_energy_and_motion": "O 86%; bends SO₄ groups"}, {"frequency_cm-1": 711, "symmetry": "Bg", "area_percent_of_strongest": 1, "kinetic_energy_and_motion": "O 73%, S 26%; bends SO₄ groups"}, {"frequency_cm-1": 723, "symmetry": "Ag", "area_percent_of_strongest": 45, "kinetic_energy_and_motion": "O 75%, S 23%; bends SO₄ groups"}, {"frequency_cm-1": 896, "symmetry": "Ag", "area_percent_of_strongest": 14, "kinetic_energy_and_motion": "O 66%, S 34%; stretches S–O antisymmetrically"}, {"frequency_cm-1": 915, "symmetry": "Bg", "area_percent_of_strongest": 1, "kinetic_energy_and_motion": "O 85%; stretches S–O"}, {"frequency_cm-1": 962, "symmetry": "Ag", "area_percent_of_strongest": 27, "kinetic_energy_and_motion": "O 86%; stretches S–O"}, {"frequency_cm-1": 963, "symmetry": "Bg", "area_percent_of_strongest": 5, "kinetic_energy_and_motion": "O 65%, S 35%; stretches S–O antisymmetrically"}, {"frequency_cm-1": 993, "symmetry": "Bg", "area_percent_of_strongest": "<1", "kinetic_energy_and_motion": "O 67%, S 32%; stretches S–O antisymmetrically"}, {"frequency_cm-1": 1026, "symmetry": "Ag", "area_percent_of_strongest": 6, "kinetic_energy_and_motion": "O 66%, S 34%; stretches S–O antisymmetrically"}, {"frequency_cm-1": 1386, "symmetry": "Ag", "area_percent_of_strongest": 33, "kinetic_energy_and_motion": "O 58%, S 42%; stretches S–O antisymmetrically"}, {"frequency_cm-1": 1390, "symmetry": "Bg", "area_percent_of_strongest": 7, "kinetic_energy_and_motion": "O 58%, S 42%; stretches S–O antisymmetrically"}], "optical_modes_by_where_symmetry_allows_them": {"Raman": "16Ag + 17Bg", "infrared": "15Au + 15Bu"}, "mean_electronic_permittivity": 2.5}, "ground_state": {"method": "r²SCAN+rVV10", "program": "dft", "energy_above_hull_meV_per_atom": 67, "magnetic_order": "none"}, "notes_on_the_results": {"notes": ["In the vibration at 322 cm⁻¹, with the largest move of an atom taken as 0.1 Å, the first-order changes of length include +0.03 to +0.05 Å for Ge–O (1.85 to 1.96 Å long, and changing most at 1.85).", "For the three strongest lines, the sites with at least 15% of the kinetic energy are: O2 (43%) and S (28%) in the Ag line at 322 cm⁻¹; O1 (30%), O3 (27%) and S (23%) in the Ag line at 723 cm⁻¹; O4 (56%) and S (42%) in the Ag line at 1386 cm⁻¹. An element's sites are numbered in the structure's order.", "A separate calculation of its harmonic spectrum, by frozen waves, found no imaginary mode at its own wavevectors.", "The remaining notes are on the crystal's structure and ground state.", "The crystal lies 67 meV per atom above another structure of this formula, one from our own calculations in space group P-3, whose strongest bonds, judged by their lengths, form layers."]}, "run_times": {"this_property": ["r²SCAN+rVV10 finite-difference Γ-point phonons with their ground state (22 atoms, 36 k-points): 4.9 min on 4 vCPUs (Intel Xeon 6975P-C).", "r²SCAN DFPT permittivity and Born charges with their ground state (22 atoms, 36 k-points, further k-points of its own for the field's response): 32 s on 4 vCPUs (Intel Xeon 6975P-C).", "r²SCAN DFPT Raman tensors and χ⁽²⁾ with their ground state (22 atoms, 18 k-points, 48-point k-mesh for the density and further k-points of its own for the field's response): 52 s on 16 vCPUs (Intel Xeon 6975P-C).", "Together these used 35 vCPU-minutes."]}}